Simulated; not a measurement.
{"material": "amorphous SiO₂/largely crystalline HfO₂ with an oxide layer of 75% Zr and 25% Pr", "family": "dipole layers between amorphous silica and largely crystalline hafnia", "design": {"dopant": "Pr", "codopant": "Zr", "share": 75}, "added_cations_1e14_per_cm2": {"Pr": 1.81, "Zr": 5.44}, "method": "Learned potentials made this structure. NEP89 quenched the two films, and PET-MAD relaxed them, and then, with every mass set to 25 u, melted the middle of the stack at 5000 K, held it at 3200 K for 4.5 ps, cooled it to 1400 K in 9 ps and then to 100 K, and relaxed it. r²SCAN in our DFT code at 500 eV (PAW, Γ point, dipole correction) then relaxed it for up to 12 steps, towards 0.12 eV/Å. Atoms tagged 0 stayed where the potentials put them, and those tagged 2 moved as one body. The undoped stacks' and crystalline oxides' values were calculated beforehand in our DFT code, with the same PAW files. A threshold shift is the vacuum step of a blank, which is the same stack with a layer of HfO₂, less this stack's. The learned potential is poor for open 4f shells, so it melted La in place of Pr, and only the DFT relaxation tells the two apart. There Pr is trivalent, with its 4f electrons held in the core, so their levels are left out of the gap.", "check_against_measurements": "This method missed its check: for six elements, differences between mean shifts were 0.32 V off, where 0.25 was allowed and predicting no change gives 0.44. That supports a large change's direction, and not its size. The other quantities are unchecked. No measured shift was compared for Pr. No measured shift was compared for Zr.", "limits": "There is no silicon channel, gate metal or fixed charge, and the layer was put at the interface by hand. The potentials have no explicit long-range electrostatics. PET-MAD's energies favour large dipoles more than r²SCAN's do, so it probably exaggerates differences between layers. The slab's free faces can set its gap. The melt's height is fixed by an assumed volume for each oxide, which the added thickness mostly repeats.", "note": "This is one small glass. Its step scatters from glass to glass by 0.6 to 1.2 V, depending on the layer, so only the mean of many is a prediction. A state's shares are as our DFT code divides it among the atoms, and another division would give other shares.", "caution": "Some of these results are doubtful; see the notes after them.", "zero_of_the_shifts": "The blank only adds HfO₂ to HfO₂, which should shift nothing, yet its vacuum step lies 0.26 ± 0.05 V from that of the stack with no layer, for an unknown cause. So the zero of these shifts is unsure by about that much, and those from the blank were mostly more negative than the measured ones.", "threshold_shift_of_all_cells_V": {"mean": -0.261, "standard_error": 0.068, "cells": 128, "mean_from_the_stack_with_no_layer": 0.004}, "r2SCAN": {"vacuum_step_hafnia_less_silica_eV": -1.11, "slab_gap_eV": 4.207, "highest_filled_state_shares": {"O": 0.95, "Si": 0.0, "Hf": 0.02, "Pr": 0.01, "Zr": 0.02}, "lowest_empty_state_shares": {"O": 0.38, "Si": 0.0, "Hf": 0.54, "Pr": 0.02, "Zr": 0.06}, "threshold_shift_V": 0.083, "largest_force_left_eV_per_angstrom": 0.039, "dopants": {"Pr": {"effective_coordination_number": 6.4, "oxygen_bond_angstrom": 2.454, "share_of_its_oxygens_on_Si": 0.29, "share_of_its_oxygens_on_Hf": 0.5}, "Zr": {"effective_coordination_number": 5.37, "oxygen_bond_angstrom": 2.088, "share_of_its_oxygens_on_Si": 0.3, "share_of_its_oxygens_on_Hf": 0.52}}, "Si_O_Si_bridges": 44, "oxygens_on_one_Si": 8, "O_O_bonds": 0}, "structure_from_the_learned_potentials": {"cell_angstrom": [10.5, 10.5, 29.0], "elements": "O Si O Si O O O O O O Si O Si O O O O Si O Si O O O Si O O Si O O O O Si Si Si O O Si O Si O O O O O O O Si Si Si O Si O Si Si O Si O O O O Si O Si Si O O O O O O Si O O Hf O O O O O O O Hf O O Hf O O Hf Hf Hf Hf O O O O O Hf O O O O O Hf O Hf Hf Hf O Hf O Hf Hf O O O Hf O Hf Hf O O O O Hf O O O O O O Hf O O Hf O O Hf O O Hf Hf O O O Pr O Zr O O Zr O Pr O O Zr O O O Zr O Zr O Zr O O O O", "tags": "10001100010110110101101110011001111100011100111000100111100001000000010011211212221112221112221121211221212112211211211221221222211222112112221111111111111111111111111", "positions_angstrom": [[1.219, 3.16, 10.179], [8.499, 0.38, 6.38], [6.005, 5.307, 7.972], [9.253, 5.872, 6.915], [4.756, 0.356, 11.772], [6.959, 3.842, 9.892], [2.183, 1.842, 8.16], [8.112, 10.235, 7.823], [0.698, 2.908, 6.24], [6.523, 9.057, 9.471], [9.8, 2.844, 7.087], [9.619, 5.427, 10.406], [0.983, 1.844, 9.247], [5.594, 0.103, 7.353], [3.074, 3.776, 11.98], [5.835, 2.639, 11.822], [1.512, 9.627, 7.829], [6.599, 8.053, 10.747], [10.091, 1.973, 8.424], [8.97, 6.806, 9.804], [4.346, 4.114, 9.68], [7.318, 10.379, 5.368], [6.434, 1.053, 9.67], [4.024, 4.81, 11.11], [7.34, 0.64, 12.131], [7.854, 5.862, 6.082], [1.434, 7.113, 6.065], [1.656, 6.617, 15.374], [2.814, 8.399, 9.822], [1.994, 0.681, 5.8], [9.397, 4.352, 7.453], [0.638, 0.583, 11.859], [8.5, 0.994, 13.193], [1.507, 3.294, 11.755], [9.449, 6.373, 12.877], [7.326, 8.482, 12.147], [5.011, 2.874, 6.165], [5.503, 6.865, 5.864], [4.252, 7.87, 5.872], [9.611, 8.053, 10.605], [3.02, 8.164, 12.685], [0.891, 0.578, 10.251], [9.069, 6.907, 8.178], [4.816, 9.271, 5.156], [7.369, 6.733, 10.204], [5.057, 7.869, 11.214], [6.681, 4.011, 11.486], [2.5, 8.381, 8.221], [2.096, 2.129, 6.556], [8.59, 2.023, 6.357], [3.434, 7.721, 11.18], [5.71, 4.23, 5.584], [5.738, 3.947, 8.848], [9.508, 5.042, 11.989], [8.092, 4.215, 12.219], [6.075, 1.102, 11.254], [3.138, 6.13, 10.982], [1.685, 7.072, 7.685], [0.053, 6.23, 5.947], [9.991, 10.393, 6.074], [1.025, 9.971, 6.299], [5.476, 5.075, 11.829], [6.66, 10.376, 8.535], [6.28, 5.552, 6.371], [3.852, 8.416, 7.339], [5.303, 1.534, 5.283], [3.381, 3.003, 6.131], [5.571, 2.79, 7.709], [1.128, 8.597, 5.47], [0.323, 4.152, 12.412], [5.718, 0.02, 5.73], [2.946, 6.941, 5.38], [7.605, 3.037, 16.791], [7.879, 9.231, 18.151], [6.418, 9.206, 22.024], [4.843, 2.621, 19.855], [9.989, 10.013, 18.295], [6.416, 3.96, 22.025], [4.707, 0.033, 20.258], [8.169, 3.634, 23.836], [8.168, 8.885, 23.837], [4.666, 5.074, 22.319], [3.152, 5.281, 18.048], [1.224, 0.384, 19.996], [9.76, 1.152, 19.52], [9.917, 9.208, 22.02], [1.175, 1.191, 23.784], [8.167, 10.323, 22.31], [2.752, 6.395, 19.62], [3.134, 1.246, 19.711], [9.415, 2.73, 15.898], [9.92, 1.233, 21.829], [4.669, 1.191, 23.783], [2.914, 3.961, 22.026], [8.286, 0.415, 16.641], [0.19, 1.266, 15.469], [4.669, 10.322, 22.311], [3.141, 10.49, 18.038], [1.165, 3.632, 23.844], [4.955, 2.431, 16.955], [8.809, 8.203, 16.665], [6.418, 6.484, 21.834], [2.917, 7.738, 23.415], [8.2, 5.275, 20.203], [2.917, 2.485, 23.411], [4.452, 3.867, 18.283], [9.918, 2.487, 23.412], [1.092, 5.314, 20.187], [10.063, 6.628, 19.63], [1.163, 8.885, 23.838], [1.167, 5.072, 22.318], [8.261, 3.995, 18.471], [3.172, 0.155, 14.243], [2.92, 1.238, 21.823], [6.103, 7.979, 18.31], [1.439, 9.104, 18.478], [4.663, 3.632, 23.839], [6.548, 6.457, 19.661], [6.448, 1.334, 16.124], [9.92, 3.957, 22.025], [8.16, 1.195, 23.781], [8.03, 2.465, 19.776], [1.174, 6.444, 23.787], [1.166, 10.324, 22.31], [1.1, 7.986, 20.127], [2.922, 6.488, 21.831], [2.916, 9.212, 22.029], [9.917, 6.483, 21.834], [8.169, 6.443, 23.789], [9.439, 5.514, 17.961], [6.348, 1.267, 19.797], [6.416, 1.234, 21.825], [4.669, 8.881, 23.837], [6.418, 7.735, 23.416], [5.585, 1.336, 14.316], [8.106, 10.463, 20.049], [9.918, 7.74, 23.413], [4.654, 5.639, 20.172], [6.217, 0.185, 18.112], [6.415, 2.486, 23.409], [8.169, 5.073, 22.316], [4.668, 6.441, 23.793], [8.307, 7.758, 19.528], [9.917, 2.543, 18.036], [5.241, 9.381, 13.738], [3.26, 8.045, 18.578], [3.874, 1.828, 13.364], [1.324, 9.469, 16.318], [6.378, 4.884, 18.363], [10.33, 6.487, 16.143], [10.349, 8.161, 14.571], [2.394, 1.572, 16.274], [0.63, 7.28, 17.88], [10.01, 4.549, 15.56], [4.636, 9.082, 17.364], [5.916, 9.809, 15.884], [0.637, 9.634, 12.509], [3.134, 2.929, 14.706], [9.406, 8.365, 12.616], [8.206, 2.073, 14.349], [9.814, 9.848, 15.791], [3.863, 8.337, 15.633], [2.079, 8.359, 14.634], [8.763, 10.042, 13.908], [2.686, 2.662, 18.448], [1.718, 1.764, 12.378], [9.75, 1.355, 12.218]]}, "structure_after_r2SCAN": {"cell_angstrom": [10.5, 10.5, 29.0], "elements": "O Si O Si O O O O O O Si O Si O O O O Si O Si O O O Si O O Si O O O O Si Si Si O O Si O Si O O O O O O O Si Si Si O Si O Si Si O Si O O O O Si O Si Si O O O O O O Si O O Hf O O O O O O O Hf O O Hf O O Hf Hf Hf Hf O O O O O Hf O O O O O Hf O Hf Hf Hf O Hf O Hf Hf O O O Hf O Hf Hf O O O O Hf O O O O O O Hf O O Hf O O Hf O O Hf Hf O O O Pr O Zr O O Zr O Pr O O Zr O O O Zr O Zr O Zr O O O O", "tags": "10001100010110110101101110011001111100011100111000100111100001000000010011211212221112221112221121211221212112211211211221221222211222112112221111111111111111111111111", "positions_angstrom": [[1.212, 3.147, 10.168], [8.499, 0.38, 6.38], [6.005, 5.307, 7.972], [9.253, 5.872, 6.915], [4.751, 0.276, 11.646], [6.952, 3.831, 9.893], [2.183, 1.842, 8.16], [8.112, 10.235, 7.823], [0.698, 2.908, 6.24], [6.535, 9.056, 9.466], [9.8, 2.844, 7.087], [9.599, 5.37, 10.401], [0.981, 1.837, 9.236], [5.594, 0.103, 7.353], [3.065, 3.732, 11.95], [5.838, 2.573, 11.802], [1.512, 9.627, 7.829], [6.607, 8.011, 10.702], [10.091, 1.973, 8.424], [8.969, 6.753, 9.793], [4.342, 4.09, 9.667], [7.318, 10.379, 5.368], [6.438, 1.077, 9.62], [4.011, 4.769, 11.099], [7.351, 0.542, 12.012], [7.854, 5.862, 6.082], [1.434, 7.113, 6.065], [1.705, 6.506, 15.167], [2.808, 8.391, 9.809], [1.994, 0.681, 5.8], [9.397, 4.352, 7.453], [0.631, 0.544, 11.808], [8.482, 0.894, 13.096], [1.501, 3.26, 11.742], [9.406, 6.312, 12.881], [7.304, 8.408, 12.122], [5.011, 2.874, 6.165], [5.503, 6.865, 5.864], [4.252, 7.87, 5.872], [9.617, 7.998, 10.584], [3.067, 8.134, 12.607], [0.893, 0.552, 10.206], [9.069, 6.907, 8.178], [4.816, 9.271, 5.156], [7.366, 6.692, 10.157], [5.067, 7.78, 11.125], [6.666, 3.958, 11.487], [2.5, 8.381, 8.221], [2.096, 2.129, 6.556], [8.59, 2.023, 6.357], [3.452, 7.67, 11.116], [5.71, 4.23, 5.584], [5.738, 3.947, 8.848], [9.486, 4.986, 11.987], [8.078, 4.151, 12.221], [6.071, 1.051, 11.193], [3.124, 6.086, 10.938], [1.685, 7.072, 7.685], [0.053, 6.23, 5.947], [9.991, 10.393, 6.074], [1.025, 9.971, 6.299], [5.456, 5.016, 11.836], [6.66, 10.376, 8.535], [6.28, 5.552, 6.371], [3.852, 8.416, 7.339], [5.303, 1.534, 5.283], [3.381, 3.003, 6.131], [5.571, 2.79, 7.709], [1.128, 8.597, 5.47], [0.314, 4.112, 12.398], [5.718, 0.02, 5.73], [2.946, 6.941, 5.38], [7.66, 2.923, 16.618], [7.9, 9.107, 17.909], [6.489, 9.105, 21.762], [4.933, 2.536, 19.574], [10.076, 9.893, 18.045], [6.487, 3.858, 21.764], [4.783, -0.055, 20.004], [8.24, 3.532, 23.574], [8.239, 8.783, 23.575], [4.737, 4.972, 22.057], [3.249, 5.213, 17.763], [1.299, 0.286, 19.742], [9.825, 1.031, 19.263], [9.988, 9.106, 21.759], [1.246, 1.09, 23.522], [8.238, 10.221, 22.049], [2.828, 6.28, 19.352], [3.218, 1.177, 19.462], [9.466, 2.637, 15.718], [9.991, 1.131, 21.568], [4.74, 1.09, 23.521], [2.985, 3.859, 21.764], [8.365, 0.329, 16.525], [0.218, 1.174, 15.23], [4.74, 10.22, 22.05], [3.222, 10.418, 17.812], [1.236, 3.53, 23.582], [5.028, 2.324, 16.704], [8.836, 8.087, 16.448], [6.488, 6.382, 21.572], [2.988, 7.636, 23.154], [8.27, 5.172, 19.954], [2.988, 2.383, 23.149], [4.532, 3.776, 17.995], [9.989, 2.385, 23.15], [1.168, 5.2, 19.919], [10.138, 6.528, 19.38], [1.234, 8.783, 23.576], [1.238, 4.97, 22.057], [8.333, 3.9, 18.258], [3.158, 0.071, 14.123], [2.991, 1.136, 21.562], [6.153, 7.879, 18.117], [1.522, 9.011, 18.289], [4.734, 3.53, 23.578], [6.614, 6.35, 19.418], [6.528, 1.216, 15.918], [9.991, 3.855, 21.763], [8.231, 1.093, 23.519], [8.129, 2.355, 19.544], [1.244, 6.342, 23.526], [1.237, 10.222, 22.049], [1.173, 7.874, 19.902], [2.993, 6.386, 21.57], [2.987, 9.11, 21.767], [9.988, 6.382, 21.572], [8.24, 6.342, 23.528], [9.538, 5.387, 17.719], [6.426, 1.184, 19.549], [6.486, 1.132, 21.563], [4.74, 8.779, 23.575], [6.489, 7.634, 23.154], [5.597, 1.131, 14.149], [8.165, 10.353, 19.782], [9.989, 7.638, 23.151], [4.722, 5.512, 19.912], [6.237, 0.095, 17.884], [6.486, 2.384, 23.147], [8.24, 4.972, 22.054], [4.738, 6.339, 23.532], [8.376, 7.639, 19.276], [10.016, 2.44, 17.795], [5.269, 9.271, 13.603], [3.331, 7.959, 18.357], [3.881, 1.721, 13.245], [1.412, 9.429, 16.155], [6.462, 4.798, 18.11], [10.376, 6.365, 15.915], [10.435, 8.111, 14.444], [2.389, 1.439, 16.091], [0.682, 7.205, 17.648], [10.028, 4.439, 15.306], [4.717, 9.017, 17.18], [6.096, 9.623, 15.719], [0.636, 9.586, 12.426], [3.198, 2.854, 14.575], [9.41, 8.31, 12.572], [8.139, 1.95, 14.257], [9.897, 9.76, 15.678], [3.932, 8.274, 15.458], [2.137, 8.284, 14.505], [8.768, 9.96, 13.817], [2.756, 2.588, 18.196], [1.704, 1.722, 12.337], [9.74, 1.313, 12.162]]}, "notes_on_the_results": {"known_limit": "Where our DFT code holds a lanthanide's 4f shell in the core, it uses pslibrary's PAW files with an added f projector. That projector was set by agreement with VASP, so a repeat in VASP isn't wholly independent. "}, "run_times": ["melt and quench of 2 cells with the learned potential PET-MAD, 64 runs (167 atoms): 2,138 to 7,939 s each on 4 vCPUs (AMD EPYC, Intel Xeon).", "r²SCAN relaxation in our DFT code, 128 runs (167 atoms): 136 to 1,283 s each on 16 vCPUs (AMD EPYC, Intel Xeon).", "HSE06 single point in our DFT code, 4 runs (167 atoms): 531 to 1,352 s each on 16 vCPUs (AMD EPYC, Intel Xeon)."]}